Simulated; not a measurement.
{"formula": "Be4Si2O7(OH)2", "space_group": "Cmc2_1", "property": "relaxed structure and ground state", "method": {"name": "PBE0", "program": "dft", "in_general": "The crystal is relaxed with density functional theory in a plane-wave PAW code, using PBE0, a hybrid functional with a quarter of exact exchange, with spin. DFT starts from a learned potential's guess (PET-MAD or PET-OMat) where that lies near the starting structure, and from the starting structure too where the guess goes far. A few collinear magnetic orders are tried wherever a moment survives, and the relaxation keeps the starting symmetry unless such an order lowers it. All this is at 0 K, for perfectly ordered crystals, without zero-point energy, spin–orbit coupling, a Hubbard U or long-range dispersion forces. Here r²SCAN relaxes each crystal first and searches its magnetic orders. PBE0 then relaxes it again on a coarser k-mesh, and its energy is corrected to the usual mesh by the change that r²SCAN shows between the two. In HSE06, where we tested it, that leaves an error of about 2 meV per atom in an insulator, and up to 20 in a metal. Where both functionals give a crystal no moments and a gap of over 0.15 eV, and r²SCAN shows that the coarser mesh displaces its structure, that is corrected in the same way."}, "structure": {"cell": {"a": 8.72, "b": 15.308, "c": 4.572}, "sites": [["Be", "8b", 0.1732, 0.0522, 0], ["Be", "8b", 0.1746, 0.2803, 0.4947], ["H", "4a", 0, 0.1316, 0.8006], ["H", "4a", 0, 0.2016, 0.2874], ["Si", "8b", 0.1757, 0.3853, 0.9965], ["O", "4a", 0, 0.0863, 0.9461], ["O", "4a", 0, 0.2467, 0.4344], ["O", "4a", 0, 0.4133, 0.939], ["O", "8b", 0.2094, 0.2911, 0.8431], ["O", "8b", 0.2115, 0.0425, 0.3483], ["O", "8b", 0.2128, 0.3753, 0.3432]], "relaxed_in": "PBE0", "starting_structure": "a measured one from the Crystallography Open Database", "before_relaxation": {"space_group": "Cmc2_1", "cell": {"a": 8.713, "b": 15.268, "c": 4.568}, "sites": [["Be", "8b", 0.1726, 0.0525, 0], ["Be", "8b", 0.1736, 0.2798, 0.4947], ["H", "4a", 0, 0.1325, 0.7968], ["H", "4a", 0, 0.2006, 0.2641], ["Si", "8b", 0.1749, 0.3859, 0.9978], ["O", "4a", 0, 0.0876, 0.9416], ["O", "4a", 0, 0.2447, 0.4315], ["O", "4a", 0, 0.4153, 0.9354], ["O", "8b", 0.2062, 0.2909, 0.845], ["O", "8b", 0.2095, 0.043, 0.3503], ["O", "8b", 0.2101, 0.3757, 0.3438]]}}, "values": {"volume_Å3_per_atom": 8.97, "density_g_per_cm3": 2.59, "formation_energy_eV_per_atom": -2.585, "band_gap_eV": 8.5, "least_direct_gap_eV": 8.65, "magnetic_order": "none"}, "measured": ["Measured at an unlisted temperature: a = 8.713 Å, b = 15.268 Å and c = 4.568 Å (Downs and Ross, American Mineralogist 72, 979, 1987; COD 9001104). The relaxed volume is 0.4% larger. In the measured cell, the relaxed fractional coordinates put every atom but H within 0.04 Å of its measured place, and every H within 0.11 Å. A measured place of H is often rough, above all where it was found with X-rays, which hardly see H and put it too near the atom that it is bonded to."], "notes_on_the_results": {"notes": ["Relaxed Be₄Si₂O₇(OH)₂: space group Cmc2_1, 34 atoms in the primitive cell, 8.97 Å³ per atom, 2.59 g/cm³", "Neighbours: Be1 and Be2 have 4 O at 1.62 to 1.65 Å [BeO₄ tetrahedron, angles 106 to 114°]. H1 and H2 have 1 O at 0.96 Å, and face 1 O at 2.36 to 2.43 Å (O–H···O 177 to 180°). Si has 4 O (1 at 1.61 and 3 at 1.63 Å) [SiO₄ tetrahedron]. O1 and O2 have 1 H at 0.96 Å and 2 Be at 1.62 to 1.63 Å (Be–O–Be 138°). O3 has 2 Si at 1.61 Å (144° apart). O4, O5 and O6 have 2 Be at 1.63 to 1.65 Å and 1 Si at 1.63 Å. The shortest Be–Si distance is 2.79 Å, Be–Be 2.79 Å and Si–Si 3.06 Å.", "Formation energy: −2.585 eV per atom, from hcp Be (space group P6_3/mmc), H₂ molecules, Si (space group Fd-3m) and O₂ molecules.", "Magnetism: no moments.", "r²SCAN had relaxed the crystal to 8.89 Å³ per atom.", "Band gap (PBE0): 8.50 eV, indirect, from a point near k = (0.51, 0.16, 0.39) to Γ. The least direct gap is 8.65 eV, at Γ. On this structure r²SCAN's gap is 6.54 eV, and its least direct gap is 6.70 eV. Here k is in the reciprocal axes of the conventional cell."]}, "run_times": {"this_calculation": ["The learned potential PET-MAD, first guess at the structure, which DFT may not use (34 atoms): 13 s on 4 vCPUs (AMD EPYC).", "r²SCAN single point, 2 runs (34 atoms): 6 s (12 k-points) and 18 s (32 k-points, spin-polarised) on 4 vCPUs (AMD EPYC).", "r²SCAN single point, 2 runs (34 atoms, 120 k-points): 11 to 15 s each on 16 vCPUs.", "r²SCAN relaxation (34 atoms, 32 k-points, 4 steps): 10 s on 16 vCPUs (AMD EPYC).", "PBE0 relaxation (34 atoms, 12 k-points, 6 steps): 38 s on 16 vCPUs (Intel Xeon).", "r²SCAN single point with band energies, 2 runs (34 atoms, 32 k-points): 9 s (bands at 58 k-points) and 9 s (bands at 19 k-points) on 16 vCPUs (AMD EPYC).", "PBE0 single point with band energies (34 atoms, 32 k-points, bands at 1 k-point): 40 s on 16 vCPUs (Intel Xeon).", "Together these used 38 vCPU-minutes."]}}